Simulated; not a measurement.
{"formula": "NaSeH", "space_group": "R3m", "property": "elastic stiffness", "method": {"name": "r²SCAN, from the stresses under strains of about 1% with the atoms relaxed, at 0 K", "program": "dft", "known_error": "In our tests of r²SCAN on semiconductors and insulators without moments, the bulk modulus was typically 6% from the measured one (167 crystals), and the shear modulus 4%, mostly too high (57)."}, "notes": ["The constants are the independent ones, in Voigt's notation, with x along a and y in the plane of a and b.", "The first three moduli are a polycrystal's, as Hill's means of Reuss's and Voigt's bounds, and they give the sound speeds and the Debye temperature. The hydrostatic bulk modulus is a single crystal's, in the limit of zero pressure. The minimum conductivity is Cahill's estimate of what vibrations alone would carry in the same solid fully disordered, at high temperature, and isn't the crystal's.", "An elastically stable crystal can still have unstable vibrations.", "The remaining notes are on the crystal's structure and ground state.", "The gap in r²SCAN is typically 20 to 30% too narrow, by our tests."], "caution": "Some of these results are doubtful; see the notes after them.", "structure": {"cell": {"a": 4.633, "c": 9.366}, "sites": [["Na", "3a", 0, 0, 0], ["H", "3a", 0, 0, 0.3517], ["Se", "3a", 0, 0, 0.5087]], "relaxed_in": "r²SCAN", "starting_structure": "a calculated one from the Alexandria database"}, "values": {"bulk_modulus_GPa": 20.0, "shear_modulus_GPa": 7.9, "young_modulus_GPa": 21.0, "poisson_ratio": 0.32, "elastically_stable": true, "elastic_constants_GPa": {"C11": 29.3, "C12": 21.1, "C13": 10.6, "C33": 36.9, "C44": 12.9, "C14": -2.4}, "density_g_per_cm3": 2.95, "hydrostatic_bulk_modulus_GPa": 20.0, "bulk_modulus_bounds_GPa": [20.0, 20.0], "shear_modulus_bounds_GPa": [6.3, 9.5], "universal_anisotropy_index": 2.5, "bulk_over_shear_modulus": 2.52, "young_moduli_along_x_y_z_GPa": [12.5, 12.5, 32.4], "linear_compressibilities_along_x_y_z_per_TPa": [16.1, 16.1, 17.9], "longitudinal_sound_speed_km_per_s": 3.22, "transverse_sound_speed_km_per_s": 1.64, "mean_sound_speed_km_per_s": 1.84, "debye_temperature_K": 204, "minimum_lattice_thermal_conductivity_W_per_m_K": 0.5}, "ground_state": {"method": "r²SCAN", "program": "dft", "energy_above_hull_meV_per_atom": 0, "magnetic_order": "none"}, "notes_on_the_results": {"notes": ["The crystal is so anisotropic that its polycrystal's shear modulus, and what follows from that, is only a rough guide."]}, "run_times": {"this_property": ["r²SCAN relaxation in a fixed cell for the elastic constants, 5 runs (3 atoms, 7×7×7 k-mesh): from 6 s (1 step) to 17 s (4 steps) on 4 vCPUs (Intel Xeon), summing to 69 s."]}}